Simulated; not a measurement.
{"formula": "Zr2Co2Ga", "space_group": "Immm", "property": "magnetic ground state among collinear orders", "method": {"name": "r²SCAN", "program": "dft", "known_error": "On metals of V to Ni other than oxides and halides in our tests, it told rightly whether a magnet has a net moment or is an antiferromagnet in 82 of 96, made strong magnets' net moments 14% too large on average, and gave moments to 13 of 22 that have no magnetic order. Its competing phases and elements may have used any of our builds. Put on one zero, their energies agreed within 0.13 meV per atom in nine of ten, but about one magnetic run in fifty ended in another state."}, "notes": ["The moments are spins alone, and a site's is that within a sphere whose radius is about 0.4 of its atom's shortest bond.", "The polarisation is averaged over about 0.1 eV.", "Moments that are too large can reverse the polarisation's sign, as they do in iron.", "r²SCAN puts the magnetic metals Cr, Fe and Co too low in energy beside many of their compounds, so one that has been made can seem unstable, most of all where that element is among its competing phases.", "In our tests r²SCAN made most magnetic metals' net moments too large, a few by over half. A weak moment can be several times too large, and even a large one may not be real."], "caution": "Some of these results are doubtful; see the notes after them.", "values": {"magnetic_order": "ferromagnetic", "kind_of_order_is_decided_in_this_method": true, "net_moment_μB_per_formula_unit": 1.56, "magnetisation_T": 0.23, "site_moments_μB": {"Zr": -0.11, "Co": 1.03}, "spin_polarisation_at_fermi_level_percent": 24, "list_of_orders": [{"order": "parallel spins", "energy_meV_per_magnetic_atom": 0}, {"order": "spins opposed in none of the Co–Co pairs at 2.24 Å, none at 2.90 Å, half at 4.05 Å and 1/4 at 4.35 Å", "energy_meV_per_magnetic_atom": 13.5}, {"order": "spins opposed in none of the Co–Co pairs at 2.24 Å, all at 2.90 Å, none at 4.05 Å and half at 4.35 Å", "energy_meV_per_magnetic_atom": 20}, {"order": "spins opposed in none of the Co–Co pairs at 2.24 Å, none at 2.90 Å, all at 4.05 Å and half at 4.35 Å", "energy_meV_per_magnetic_atom": 22}, {"order": "spins opposed in all of the Co–Co pairs at 2.24 Å, none at 2.90 Å, none at 4.05 Å and half at 4.35 Å (0.4 μB on Co)", "energy_meV_per_magnetic_atom": 85}]}, "structure": {"cell": {"a": 4.052, "b": 5.136, "c": 7.68}, "sites": [["Zr", "4i", 0, 0, 0.2919], ["Co", "4g", 0, 0.2823, 0], ["Ga", "2b", 0, 0.5, 0.5]], "relaxed_in": "r²SCAN", "starting_structure": "a calculated one from the Alexandria database"}, "ground_state": {"method": "r²SCAN", "program": "dft", "energy_above_hull_meV_per_atom": 52}, "notes_on_the_results": {"notes": ["By their coarse meshes of k-points, the list's energies can be several meV off.", "Learned potentials relaxed some other structures of this formula and put them higher, and DFT didn't calculate them, so one may still be lower.", "This is the lowest state found from 12 collinear starts. The list's distances and energies, per Co, are from rougher runs with fewer k-points, on the structure relaxed from parallel spins. With the two compared states relaxed and with the full k-points, the best other state of short period (spins opposed in none of the pairs at 2.24 Å, all at 2.90 Å, none at 4.05 Å and half at 4.35 Å) lies 18.4 meV per Co higher. An order that turns over less often, as with two layers up and two down, or unevenly, as with one spin in four, lies closer to parallel spins, at +13.1 meV per Co with the full k-points, but isn't counted as the best other state. The list leaves out further states, from +25 up."]}}